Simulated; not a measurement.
{"formula": "MgRh3Zn2", "space_group": "P4/mmm", "property": "relaxed structure and formation energy", "method": {"name": "r²SCAN", "program": "dft", "known_error": "On alloys and other crystals with few anions or none in our tests, it missed measured formation enthalpies by 0.05 eV per atom and volumes by 1.5% on average. Its competing phases and elements may have used any of our builds. Put on one zero, their energies agreed within 0.13 meV per atom in nine of ten, but about one magnetic run in fifty ended in another state."}, "notes": ["A learned potential took the relaxation's first steps, and DFT finished it. No distortion of lower symmetry was looked for, except any that an order of spins or orbitals brings, so the crystal may be unstable against one.", "The hull is built from a list of measured and predicted phases of these elements, in the same method. Most of those were relaxed by a learned potential and then loosely by DFT, which in a few left the potential's cell as it was.", "In our tests the cohesive energies of 22 transition metals missed by 0.4 eV per atom on average, and a compound carries its elements' errors in proportion.", "The states at the Fermi level are averaged over about 0.1 eV.", "A label such as Rh1 counts that element's sites, in the structure's order.", "The formation energy is relative to hcp Mg, fcc Rh and hcp Zn.", "Our list of phases has no other structure of this formula, so none was compared."], "values": {"formation_energy_eV_per_atom": -0.447, "energy_above_hull_meV_per_atom": 5, "cohesive_energy_eV_per_atom": 3.94, "band_gap_eV": 0.0, "states_at_fermi_level_per_eV_per_atom": 0.48, "unenhanced_sommerfeld_coefficient_mJ_per_K2_per_mol_of_atoms": 1.13, "density_g_per_cm3": 9.31, "volume_Å3_per_atom": 13.78, "magnetic_order": "none", "dimensions_of_bonding": 3, "is_polar": false, "nearest_neighbours_Å": {"Rh–Zn": 2.58, "Mg–Rh": 2.67}, "neighbours": {"Mg": "8 Rh at 2.67 Å, 4 Mg at 3.02 Å and 2 Zn at 3.05 Å", "Rh1": "8 Zn at 2.60 Å and 6 Rh (2 at 2.92 and 4 at 3.02 Å)", "Rh2": "4 Zn at 2.58 Å, 4 Mg at 2.67 Å and 5 Rh (1 at 2.92 and 4 at 3.02 Å)", "Zn": "8 Rh (4 at 2.58 and 4 at 2.60 Å), 5 Zn (1 at 2.94 and 4 at 3.02 Å) and 1 Mg at 3.05 Å"}, "lowest_mixture_of_other_formulas": [{"formula": "MgRh6Zn5", "space_group": "Immm", "share_of_atoms": 0.5, "formation_energy_eV_per_atom": -0.445, "structure_is_from": "Alexandria"}, {"formula": "MgRh2Zn", "space_group": "P4/mmm", "share_of_atoms": 0.5, "formation_energy_eV_per_atom": -0.457, "structure_is_from": "OQMD"}], "energy_above_that_mixture_meV_per_atom": 5}, "structure": {"cell": {"a": 3.024, "c": 9.041}, "sites": [["Mg", "1a", 0, 0, 0], ["Rh", "1d", 0.5, 0.5, 0.5], ["Rh", "2h", 0.5, 0.5, 0.1771], ["Zn", "2g", 0, 0, 0.3373]], "relaxed_in": "r²SCAN", "before_relaxation": {"source": "a calculated one from the Alexandria database", "space_group": "P4/mmm", "cell": {"a": 3.058, "c": 9.149}, "sites": [["Mg", "1a", 0, 0, 0], ["Rh", "1d", 0.5, 0.5, 0.5], ["Rh", "2h", 0.5, 0.5, 0.1762], ["Zn", "2g", 0, 0, 0.3368]]}}, "notes_on_the_results": {"notes": ["The relaxed crystal is itself among the listed phases, one from Alexandria.", "No lower state came from starting with parallel or opposed spins."]}, "run_times": {"relaxation_and_ground_state": ["The learned potential PET-MAD, first guess at the structure, which DFT may not use (6 atoms): 14 s on 4 vCPUs (AMD EPYC).", "r²SCAN single point, 14 runs: from 5 s (6 atoms, 400 k-points, light settings) to 13 s (12 atoms, 196 k-points, spin-polarised, light settings) on 4 vCPUs (AMD EPYC), summing to 2.0 min.", "r²SCAN relaxation (6 atoms, 432 k-points, 5 steps): 14 s on 4 vCPUs (AMD EPYC).", "r²SCAN single point with band energies (6 atoms, 486 k-points, bands at 234 k-points): 15 s on 4 vCPUs (AMD EPYC).", "Together these used 11 vCPU-minutes."]}}